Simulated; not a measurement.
{"what_changes": "the defect", "about": "These values are gathered from the members' own records, and the series may have further members that aren't given here. A pair of members is compared in the methods that have both. The methods disagree on it if two put it in opposite orders, each by more than any stated margin, and it's otherwise too close to tell if one is within that margin. Signs are counted likewise. A percentage is null where the mean size is within the margin. Agreement between methods doesn't show that they're right.", "quantities": [{"quantity": "the residual resistivity, in µΩ·cm", "methods_and_checks": [{"for": ["O between the sites"], "about": "The Kubo–Greenwood formula on plane-wave DFT in VASP, with our own extrapolation from an added scattering rate η to none, in three random supercells of about 200 sites, with their atoms at rest after relaxations by a learned potential and then PBEsol. That potential alone chose the place between the sites. The cells' scatter leaves a value unsure by several per cent or more, in all the methods alike, so close members' order is unsure. We didn't calculate whether a crystal would hold so much disorder. In hosts with ample carriers, about 530 defects with no spin gave a median of 0.99 times that limit, with four fifths between 0.78 and 1.22 times, and all between 0.3 and 2.5. Another 70 weak scatterers, whose limit is under 5 µΩ·cm, gave 0.8 to 2.3 times, and 34 that were run with spin 0.2 to 1.9. In semimetals and other hosts with few carriers, 46 gave 0.1 to 3.3 times. That leaves out the cases that we call unresolved and ten whose guests lay in another place, and no larger amount was compared. The functionals share these errors, so their spread is no bound on them. This method narrowly passed its lab check on crystals. r²SCAN (or PBEsol, for three with moments) was off by a factor of 1.32 on average, where our limit for passing is 1.35, against the measured residual resistivities of 21 crystals with 2 to 26% of vacancies or solutes. It gave 0.6 to 1.3 times the measured value, but 3.5 times for one nitride whose perfect crystal is unstable. It put in the right order all ten pairs that differ only in amount, and whose measured values differ by over 20%. None had interstitials or exchanged atoms, and none was of NiAl, TiN, Ru, Mo, Rh or Ir."}, {"for": ["Si on sites of Zr", "Zr on sites of Si", "vacancies on sites of Si", "vacancies on sites of Zr"], "about": "The Kubo–Greenwood formula on plane-wave DFT in VASP, with our own extrapolation from an added scattering rate η to none, in three random supercells of about 200 sites, with their atoms at rest after relaxations by a learned potential and then PBEsol. The cells' scatter leaves a value unsure by several per cent or more, in all the methods alike, so close members' order is unsure. We didn't calculate whether a crystal would hold so much disorder. In hosts with ample carriers, about 530 defects with no spin gave a median of 0.99 times that limit, with four fifths between 0.78 and 1.22 times, and all between 0.3 and 2.5. Another 70 weak scatterers, whose limit is under 5 µΩ·cm, gave 0.8 to 2.3 times, and 34 that were run with spin 0.2 to 1.9. In semimetals and other hosts with few carriers, 46 gave 0.1 to 3.3 times. That leaves out the cases that we call unresolved and ten whose guests lay in another place, and no larger amount was compared. The functionals share these errors, so their spread is no bound on them. This method narrowly passed its lab check on crystals. r²SCAN (or PBEsol, for three with moments) was off by a factor of 1.32 on average, where our limit for passing is 1.35, against the measured residual resistivities of 21 crystals with 2 to 26% of vacancies or solutes. It gave 0.6 to 1.3 times the measured value, but 3.5 times for one nitride whose perfect crystal is unstable. It put in the right order all ten pairs that differ only in amount, and whose measured values differ by over 20%. None had interstitials or exchanged atoms, and none was of NiAl, TiN, Ru, Mo, Rh or Ir."}], "members": [{"member": "O between the sites", "note": "In r²SCAN, PBEsol and LDA the cells differ so much that the value is over 15% unsure. In r²SCAN, PBEsol and LDA a higher range of η moves the value by over 20%.", "r²SCAN": 68.3}, {"member": "Si on sites of Zr", "note": "In the relaxation up to 3 of a cell's atoms on sites moved by over 0.6 Å, so many of its defects may have changed their form, and the name says only how they began."}, {"member": "Zr on sites of Si", "note": "In the relaxation up to 6 of a cell's atoms on sites moved by over 0.6 Å, so many of its defects may have changed their form, and the name says only how they began.", "r²SCAN": 147.0, "PBEsol": 144.0, "LDA": 145.0}, {"member": "vacancies on sites of Si", "r²SCAN": 146.0, "PBEsol": 142.0, "LDA": 144.0}, {"member": "vacancies on sites of Zr", "r²SCAN": 122.0, "PBEsol": 122.0, "LDA": 124.0}]}]}